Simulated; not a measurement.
{"formula": "Pd5AgSi", "space_group": "P4/mmm", "property": "electric field gradients and quadrupole couplings", "method": {"name": "r²SCAN", "program": "dft", "known_error": "In our tests on 74 crystals, 83 quadrupole couplings of various elements lay typically 10% from the measured ones, and within 25% four times in five, though small ones can be far off."}, "caution": "Some of these results are doubtful; see the notes after them.", "values": {"sites": null}, "structure": {"cell": {"a": 3.948, "c": 6.913}, "sites": [["Pd", "1a", 0, 0, 0], ["Pd", "4i", 0, 0.5, 0.2968], ["Ag", "1c", 0.5, 0.5, 0], ["Si", "1b", 0, 0, 0.5]], "relaxed_in": "r²SCAN", "starting_structure": "a calculated one from the Alexandria database"}, "ground_state": {"method": "r²SCAN", "program": "dft", "energy_above_hull_meV_per_atom": 21, "magnetic_order": "none"}, "notes_on_the_results": {"notes": ["The gradients are for atoms at rest. Vzz is the tensor's principal value of largest size, in 10²¹ V/m², and η its asymmetry. C_Q is the size of eQVzz/h, for ¹⁰⁵Pd, which has spin 5/2 and Q = +660 mb (Stone, IAEA, INDC(NDS)-0833, 2021). A site's number counts its element's sites in the structure's order. None is given as a value, since a gradient at Pd didn't settle.", "The gradient at Pd1 didn't settle, since its Vzz of about −0.44 changes by 0.22 on a coarser mesh of k-points.", "At Pd2, Vzz = −2.30 at right angles to c and η = 0.23, so ¹⁰⁵Pd has C_Q = 36.7 MHz and its highest NQR line at 10.9 MHz.", "By Löwdin's projections, Pd2's d orbitals hold 9.37 electrons, and dxy + dx²−y² − (dxz + dyz)/2 − dz² is −0.13, with z along the axis of Vzz. These counts move charge from anions to cations, so they compare only between sites with like neighbours, and to about 0.03 electron. A positive imbalance makes Vzz more positive, but uneven p orbitals, which aren't counted, often outweigh it.", "Vzz at other sites: Ag +1.49, Si −0.05.", "At another element's site that isn't called unsure, a coarser mesh of k-points may change the gradient by up to a quarter, or by 0.04 × 10²¹ V/m² where it is small."]}, "run_times": {"this_property": ["r²SCAN single point with electric field gradients (7 atoms, 3,600 k-points): 13 s on 16 vCPUs (AMD EPYC).", "r²SCAN single point with electric field gradients (7 atoms, 1,728 k-points): 34 s on 4 vCPUs (Intel Xeon).", "r²SCAN single point (7 atoms, 810 k-points): 29 s on 4 vCPUs (Intel Xeon).", "Together these used 7.7 vCPU-minutes."]}}